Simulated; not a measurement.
{"formula": "PbAm2O2", "space_group": "I4/mmm", "property": "band gap", "method": {"name": "HSE06, without phonons or spin–orbit coupling", "program": "dft", "known_error": "In our tests HSE06 left no gap in two magnets that are measured to have one of about 1 eV or more."}, "notes": ["The calculation keeps the crystal's symmetry, so it could miss a gap that needs orbitals or charges to order, or atoms to pair.", "The remaining notes are on the crystal's structure and ground state.", "Nearly all the compounds of Am from which the hull is built are copies of like elements' compounds, so a missing competing phase is likelier than usual.", "A partly filled 5f shell has several states in r²SCAN, and a calculation can end in one that is up to 0.1 eV per atom above the lowest, with another gap and another ranking of the magnetic orders. In our tests, r²SCAN's volumes for metals with moments on americium ran from 4 to 15% too large. In our tests against measurement, r²SCAN bound trivalent americium too weakly, by about 0.8 eV for each Am atom, and tetravalent by 0.4. So it can make americium divalent where it really isn't.", "The ground state's moments on americium are the spins alone, without the orbital moments that spin–orbit coupling brings. In trivalent americium, the usual kind, the orbital moment cancels the spin, so americium may really have no moment.", "DFT can miss strong correlation in the 5f bands of americium, so the real states at the Fermi level may be quite different.", "Without a U, r²SCAN can turn an insulating oxide or halide with moments into a metal.", "r²SCAN can give a metal moments that are too large, or that the real one lacks, and can choose the wrong order."], "caution": "The crystal's structure or ground state is in some doubt; see the notes after the results.", "structure": {"cell": {"a": 3.916, "c": 14.128}, "sites": [["Pb", "2a", 0, 0, 0], ["Am", "4e", 0, 0, 0.3348], ["O", "4d", 0, 0.5, 0.25]], "relaxed_in": "r²SCAN", "starting_structure": "a guess, made by putting other elements into another crystal's structure, with its cell estimated from like compounds, by learned potentials and a fit to DFT's volumes"}, "values": {"band_gap_eV": 0.0}, "ground_state": {"method": "r²SCAN", "program": "dft", "energy_above_hull_meV_per_atom": 11, "band_gap_eV": 0.0, "band_gap_with_spin_orbit_eV": 0.0, "magnetic_order": "ferromagnetic"}, "notes_on_the_results": {"notes": ["Neither spin has a gap at the Fermi level in HSE06.", "The remaining notes are on the crystal's structure and ground state.", "Spin–orbit coupling takes the ground state's density of states at the Fermi level from 0.77 to 1.27 per eV per atom. So large a change may come from a sharp peak, and is then unreliable."]}, "run_times": {"this_property": ["HSE06 single point with band energies, 2 runs (5 atoms, 147 k-points, spin-polarised): 2.7 min (bands at 8 k-points) and 4.9 min (bands at 7 k-points) on 16 vCPUs (Intel Xeon).", "PBEsol+U single point, 3 runs (5 atoms, 25 k-points, spin-polarised): 6 to 8 s each on 4 vCPUs (Intel Xeon), summing to 20 s.", "PBEsol+U search for the lowest filling of the orbitals (5 atoms, 25 k-points, spin-polarised, light settings): 21 s on 4 vCPUs (Intel Xeon).", "Together these used 2.1 vCPU-hours."]}}